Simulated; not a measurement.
{"formula": "Mn4AlSiC2", "space_group": "P-6m2", "property": "optical response and colour of a metal", "method": {"name": "r²SCAN", "program": "dft", "known_error": "In our tests on 21 metals, its reflectance near 633 nm missed the measured one by 4 percentage points in the median, but by 19 to 28 in copper, TiN and AuAl₂, and in an earlier test by 38 in VN."}, "notes": ["The spectrum is that of independent particles, without local fields or spin–orbit coupling. The free electrons' damping isn't calculated, but taken as 0.1 eV. The transitions between bands are smeared by 0.1 eV, and their lifetimes, which would smooth peaks and dips, are left out.", "A reflectance is a flat surface's at normal incidence, and the colour is that of its mirror reflection in daylight. They and ε are means over polarisations. The film is free-standing and has that mean ε, and the sunlight is AM1.5G. The sphere is far smaller than the wavelength, and a value for a range is a mean over photon energy.", "These are the figures of the magnetic order that is given, and can change much with that order. The plasma energy and colour can be far off if the moments are false.", "The lowest plasmon is taken as the first energy at which ε₁ rises through zero with an ε₂ under 2, or under 5 if that zero is sharp. The strongest peak of energy loss can lie far higher. Over 8 eV ε₁ often grazes zero, so the plasmon can be many eV wide, and another zero could have counted. Its energy hasn't been tested against measurement.", "The remaining notes are on the crystal's structure and ground state.", "r²SCAN can give a metal moments that are too large, or that the real one lacks, and can choose the wrong order."], "structure": {"cell": {"a": 2.841, "c": 12.417}, "sites": [["Mn", "2g", 0, 0, 0.3466], ["Mn", "2h", "1/3", "2/3", 0.1695], ["Al", "1a", 0, 0, 0], ["Si", "1d", "1/3", "2/3", 0.5], ["C", "2i", "2/3", "1/3", 0.2553]], "relaxed_in": "r²SCAN", "starting_structure": "a calculated one from the Open Quantum Materials Database"}, "values": {"unscreened_plasma_energy_of_free_electrons_eV": 2.87, "least_unscreened_plasma_energy_over_polarisations_eV": 2.24, "polarisation_of_plasmon_and_onset": "across c", "lowest_plasmon_eV": 13.75, "interband_onset_eV": null, "reflectance_percent": {"450 nm": 50, "550 nm": 54, "633 nm": 55, "650 nm": 55}, "permittivity_at_633_nm": {"ε1": 8.6, "ε2": 26}, "interband_ε2": {"0.5 eV": 34, "0.75 eV": 34, "1 eV": 26, "1.25 eV": 22, "1.5 eV": 21, "2 eV": 26, "3 eV": 15, "5 eV": 13}, "colour_CIELAB": {"L*": 78, "a*": 1, "b*": 4, "C*": 4}, "sunlight_absorbed_by_an_opaque_piece_percent": 47, "daylight_through_a_10_nm_film_percent": 20, "width_of_hyperbolic_range_eV": 0.0, "absorption_of_a_small_sphere_in_water_um2_per_um3": {"400 to 700 nm": 12, "700 to 1350 nm": 3.8}, "mean_interband_ε2_from_800_to_2500_nm": 27}, "ground_state": {"method": "r²SCAN", "program": "dft", "energy_above_hull_meV_per_atom": 78, "magnetic_order": "antiferromagnetic"}, "notes_on_the_results": {"notes": ["The free electrons' plasma energy is 2.87 eV (3.1 across c and 2.2 along c). The plasmon is given for light polarised across c, where the crystal conducts best. That polarisation's ε₁ first rises through zero at 0.52 eV, but with an ε₂ of 39 that is too damped to count as a plasmon. The lowest zero that is sharp, or has little loss, is the plasmon at 13.75 eV.", "Up to 8 eV, the mean ε₂ of the transitions between bands has a local peak of 27 at 1.8 eV. For light polarised across c, the ε₂ of the transitions between bands is already over 1 at 0.3 eV, the lowest energy that is looked at, so no onset is given. A clear window, in which it stays under 1 just above the plasmon, is looked for only where the plasmon lies under 5 eV.", "At 633 nm, depending on the polarisation, it reflects 56% across c and 53% along c, a contrast of 3 points.", "The absorption of a small sphere of it in water has no strong, clear peak between 0.5 and 5 eV, but rises to 40 μm² per μm³ by 5 eV. The sphere's plasmon needs ε₁ near −3.5 and a small ε₂.", "From 4.92 eV to 5.39 eV, ε₁ is negative for one polarisation and positive for another, and that is the widest of several such stretches. But to count as hyperbolic it has to be larger in size than ε₂ in both, and no such range is 0.05 eV wide. Within that stretch it comes nearest at 5.12 eV, where ε is −0.95 + 12i across c and 1.5 + 13i along c."]}, "run_times": {"this_property": ["r²SCAN single point with independent-particle optics (8 atoms, 1,156 k-points, 88 bands, k·p interpolation between the k-points, spin-polarised): 55 s on 16 vCPUs (AMD EPYC)."]}}